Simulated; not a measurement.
{"formula": "ScNi2Ga", "space_group": "Fm-3m", "property": "surface energy and work function", "of": {"face": "(1 0 0)", "termination": "half a plane of Ni, with ScGa at 1.50 Å beneath it as cut"}, "method": {"name": "r²SCAN on a slab", "program": "dft", "known_error": "In our r²SCAN tests, work functions were 0.2 eV too low on average and up to 0.7 (37 faces of 16 crystals), and five elements' mean surface energies within 21% of measurement; compounds' are untested."}, "notes": ["The slab has no spin, so any moment that Ni would take up at the face is left out.", "The surface stress is rough: in our test on one face of a metal, it went from 0.8 to 1.9 N/m with the mesh and the thickness.", "The cut leaves half of one plane on each side, and a face that ends in a whole plane can have very different values.", "The cut breaks 22.3 Ni–Ga (2.59 Å), 22.3 Ni–Ni (2.99 Å), 22.3 Sc–Ni (2.59 Å) and 11.2 Sc–Ga (2.99 Å) bonds per nm², for the two new faces together.", "The slab is bare and stoichiometric. A learned potential (PET-OMat) chose its cut and starting positions, from which r²SCAN relaxed it. A reconstruction may have been missed, and no other thickness was tried.", "The remaining notes are on the crystal's structure and ground state.", "A real form can lie above another if it is made at high pressure or temperature. DFT can also misrank two forms, as r²SCAN puts rutile above anatase, and hcp Co above bcc."], "structure": {"cell": {"a": 5.987}, "sites": [["Sc", "4a", 0, 0, 0], ["Ni", "8c", 0.25, 0.25, 0.25], ["Ga", "4b", 0.5, 0.5, 0.5]], "relaxed_in": "r²SCAN", "starting_structure": "a measured one from the Crystallography Open Database", "slab": {"atoms": 40, "thickness_A": 15.0, "surface_cell": {"a": 4.23, "b": 8.47, "gamma": 90.0}}}, "values": {"surface_energy_J_per_m2": 1.97, "work_function_eV": 4.18, "tensile_surface_stress_averaged_over_directions_N_per_m": 1.4, "outer_atoms_move_out_from_slab_middle_A": {"Ni": -0.31}}, "ground_state": {"method": "r²SCAN", "program": "dft", "energy_above_hull_meV_per_atom": 26, "magnetic_order": "none"}, "notes_on_the_results": {"notes": ["Another cut of this face gives 1.96 J/m², as the mean of its two sides.", "The remaining notes are on the crystal's structure and ground state.", "Another structure of this formula, one from OQMD in space group P6_3/mmc, lies 7 meV per atom below the crystal."]}, "run_times": {"this_property": ["The learned potential PET-OMat, first guess at the structure, which DFT may not use (4 atoms): 10 s on 4 vCPUs (AMD EPYC).", "The learned potential PET-OMat, screening and relaxations of candidate slabs, 3 runs (at most 112 atoms): from 35 s (1 face) to 2.3 min (7 faces) on 16 vCPUs (AMD EPYC), summing to 3.8 min.", "r²SCAN relaxation in a fixed cell, 5 runs (cell with vacuum): from 15 s (20 atoms, 81 k-points, 4 steps) to 78 s (40 atoms, 45 k-points, 5 steps) on 16 vCPUs (AMD EPYC), summing to 3.7 min.", "r²SCAN single point, 7 runs: from 22 s (20 atoms, 169 k-points, cell with vacuum) to 97 s (40 atoms, 104 k-points, cell with vacuum) on 16 vCPUs (AMD EPYC), summing to 5.2 min.", "r²SCAN single point, 3 runs (4 atoms): from 26 s (3,211 k-points) to 53 s (4,030 k-points) on 4 vCPUs (AMD EPYC), summing to 1.8 min.", "Together these used 3.5 vCPU-hours.", "These runs were for 5 cuts of its faces together."]}}